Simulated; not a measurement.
{"formula": "Sm", "space_group": "R-3m", "property": "sound speeds, the Debye temperature, and rough estimates of the thermal conductivity", "method": {"name": "Christoffel's equation for sound, starting from the crystal as relaxed in RPBE", "program": "dft", "run_in": "RPBE", "by_quantity": ["Debye temperature, longitudinal speed of sound, transverse speed of sound: RPBE, from the elastic constants"], "in_general": "The elastic constants, from strained cells in the ground state's own method, give the speeds and the Debye temperature. Cahill's model gives the conductivity of a glass, and Slack's formula a rough one for the crystal, with no scattering calculated and the anharmonicity guessed from Poisson's ratio. In our test on 51 measured crystals, with r²SCAN's elastic constants, Slack's was typically off by a factor of 2.6, either way. The ground state's own program gives the stresses. Our own scripts fit the elastic constants to them, and apply the published formulas.", "caveats": ["Our PAW files hold the 4f electrons of Sm in the core, as those of a trivalent ion, so its 4f moments and levels are left out unless a method treats that shell by name."]}, "structure": {"cell": {"a": 3.715, "c": 26.741}, "sites": [["Sm", "3a", 0, 0, 0], ["Sm", "6c", 0, 0, 0.2223]], "relaxed_in": "RPBE", "starting_structure": "a measured one from the Crystallography Open Database"}, "values": {"longitudinal_sound_speed_of_a_polycrystal_in_km/s": 2.98, "shear_sound_speed_of_a_polycrystal_in_km/s": 1.76, "Debye_mean_of_the_sound_speeds_in_km/s": 1.94, "highest_sound_speed_in_any_direction_in_km/s": 3.16, "lowest_sound_speed_in_any_direction_in_km/s": 1.57, "acoustic_impedance_of_a_polycrystal_in_MRayl": 21.0, "Debye_temperature_from_the_elastic_constants_in_K": 176, "least_lattice_thermal_conductivity_at_300_K_by_Cahill's_model_in_W/(m_K)": 0.33, "lattice_thermal_conductivity_at_300_K_by_Slack's_formula_in_W/(m_K)": null}, "notes_on_the_results": {"notes": ["Sound, from the elastic constants by the DFT code's RPBE: in a polycrystal 2.98 km/s lengthwise and 1.76 in shear, from a bulk modulus of 33.7 GPa, a shear modulus of 21.7 GPa and a density of 7.03 g/cm³. Its acoustic impedance is 21.0 MRayl.", "The three waves' speeds in km/s are 3.03, 1.87 and 1.57 along a; 3.16, 1.66 and 1.66 along c. Over all directions they range from 1.57 to 3.16.", "Debye temperature: 176 K, from a mean speed of 1.94 km/s, which is over the single crystal's directions and weights the slowest waves most.", "Cahill's model gives 0.33 W/(m K) at 300 K for the conductivity that its lattice would have as a glass, which is roughly the least that it could have.", "In RPBE it is a metal, whose electrons carry and scatter heat, so Slack's estimate is left out."]}, "run_times": {"this_calculation": ["RPBE relaxation in a fixed cell for the elastic constants, 4 runs (3 atoms, 20×20×20 k-mesh): from 19 s (2 steps) to 44 s (3 steps) on 16 vCPUs, summing to 2.2 min."]}}